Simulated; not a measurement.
{"formula": "K2Pu3O6", "space_group": "C2/m", "property": "band gap", "method": {"name": "HSE06, without phonons or spin–orbit coupling", "program": "dft", "known_error": "We have no test on such magnets, and in our tests on four magnetic dioxides of actinides HSE06 missed the measured gap by 0.3 eV on average."}, "notes": ["The least direct gap is taken within one spin.", "HSE06's band edges were sought on its k-mesh, at points where the ground state's bands lie at or near their edges, and where its own levels pointed to a narrower gap. So a place that symmetry doesn't fix is usually taken from those bands, and is only rough.", "HSE06 with spin–orbit coupling isn't set up here for magnets.", "Spin–orbit coupling, which is left out, splits a partly filled f shell, and may change this gap markedly.", "Coordinates of k are in the reciprocal axes of the conventional cell.", "The remaining notes are on the crystal's structure and ground state.", "A partly filled 5f shell has several states in r²SCAN, and a calculation can end in one that is up to 0.1 eV per atom above the lowest, with another gap and another ranking of the magnetic orders.", "r²SCAN can give a metal moments that are too large, or that the real one lacks, and can choose the wrong order."], "caution": "Some of these results are doubtful; see the notes after them.", "structure": {"cell": {"a": 6.195, "b": 10.607, "c": 6.59, "beta": 107.9}, "sites": [["K", "4g", 0, 0.1675, 0], ["Pu", "2c", 0, 0, 0.5], ["Pu", "4h", 0, 0.3356, 0.5], ["O", "4i", 0.2617, 0, 0.321], ["O", "8j", 0.2213, 0.1744, 0.6745]], "relaxed_in": "r²SCAN", "starting_structure": "a calculated one from the Alexandria database"}, "values": {"band_gap_eV": 0.16, "gap_type": "indirect", "valence_top_at": "near k = (0.43, 0.33, −0.5)", "conduction_bottom_at": "near k = (0.5, 0.45, −0.01)", "least_direct_gap_eV": 0.2, "least_direct_gap_at": "near k = (0.5, 0.45, −0.01)", "band_gap_with_spin_orbit_eV": null}, "ground_state": {"method": "r²SCAN", "program": "dft", "energy_above_hull_meV_per_atom": 44, "band_gap_eV": 0.0, "band_gap_with_spin_orbit_eV": 0.0, "magnetic_order": "ferromagnetic", "kind_of_order_is_decided_in_this_method": false}, "notes_on_the_results": {"notes": ["Both edges belong to the majority spin.", "HSE06's state is the lower of two that were found with the d or f orbitals filled differently, by 2 meV per atom.", "The remaining notes are on the crystal's structure and ground state.", "The ground state's moments on plutonium are the spins alone, without the orbital moments that spin–orbit coupling brings. The real moments on plutonium, and their order, may be quite different, or they may vanish.", "The magnetic order is undecided, since the lowest states are too close to rank with confidence.", "r²SCAN puts the filled 5f levels of plutonium too high and the empty ones too low, which can close a gap, and then makes its magnetic order unreliable. Such salts are usually insulators, so the real crystal may well have a gap.", "Spin–orbit coupling takes the ground state's density of states at the Fermi level from 0.33 to 0.49 per eV per atom."]}, "run_times": {"this_property": ["HSE06 single point with band energies, 7 runs (11 atoms, 84 k-points, spin-polarised): from 7.6 min (bands at 7 k-points) to 31 min (bands at 14 k-points) on 16 vCPUs, summing to 2.3 h.", "PBEsol+U single point, 2 runs (11 atoms, 18 k-points, spin-polarised): 18 to 27 s each on 4 vCPUs (Intel Xeon).", "PBEsol+U search for the lowest filling of the orbitals (11 atoms, 18 k-points, spin-polarised, light settings): 3.4 min on 4 vCPUs (Intel Xeon).", "Together these used 37 vCPU-hours."]}}